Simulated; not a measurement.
{"film": "amorphous Ga–Zn oxide (Ga:Zn = 5:1)", "defect": "one added H", "series": "Added H atoms in amorphous Ga–Zn oxide (Ga:Zn = 5:1), from site to site", "method": "Plane-wave PAW DFT in our DFT code, at the one k-point (¼, ¼, ¼) and at the film's own fixed lattice. r²SCAN found the structures, with the middle of a smooth cutoff at 330 eV in the searches and then at 540 eV. HSE06, DD-PBE0 and HISS are single points at those structures, at 510 eV. DD-PBE0 has 1/ε∞ = 0.309 of exact exchange, by the film's calculated ε∞, and HISS is a double range-separated hybrid. An even number of electrons was relaxed without spin, and then tested for a lower magnetic state in r²SCAN, but in the hybrids only at saddles with a narrow gap. \"HSE06, relaxed\" is no single point, but has each structure converged again in HSE06. At each charge DFT relaxed starting structures about the site, and for a full shell that stayed there a learned potential proposed more. The lowest form at the site was taken, which needn't be the lowest in the cell. Where hops were searched, it then settled, step by step, into any lower minimum that it reaches with its electrons kept, either over less than 0.2 eV or, if that minimum is no hop away, by a way no higher than its lowest hop. Values are for the settled form unless they say otherwise. H was searched throughout one sphere, of radius 3.5 Å about an O, so its forms lie at different places. At +1 it's a hydroxyl. At −1 it was searched as H⁻ on metal, and separately as a hydroxyl beside two electrons that metals trap within 4.2 Å of the H, and a level takes the lower of those in each method unless it says otherwise. That second search mostly began by drawing two metals together as the O between them made way. It had no learned potential, hops or settling, so how fast its form arises is unknown, and charge 0 wasn't started from it. A formation energy has the Fermi level at the conduction edge, counts O from ½O₂ and H from ½H₂ at rest, and has Kumagai and Oba's correction for a charge's images. A level (q/q′) is the Fermi level at which those charges tie. Levels are counted from the same method's conduction edge in the perfect cell, with its atoms at rest, so a negative one is in the gap and a positive one in the band. That edge is at Γ, from a 2×2×2 mesh. Electrons that spread over more than a quarter of the atoms are the band's, and give no value. Atoms' shares and charges, lengths and harmonic wavenumbers are r²SCAN's. A free energy adds the ideal gas and three modes for each atom that comes or goes, and no other change in the film's vibrations or edges. To see whether the glass itself had relaxed, each full shell's form was undone, with any missing O put back in the best of up to 25 holes. A form one hop away wasn't, and may include such a gain. It's the end of one of the lowest few hops, and others may end lower. In, Ga and Zn count as bonded to O within 2.65, 2.35 and 2.5 Å, and to H within 2.45, 2.2 and 2.25. A bond to O is broken or made if it passes that by 0.15 Å on both sides. Coordinates are in Å from the O, the vacant site, the H or the middle of two H.", "film's_making": "The film is modelled by 8 cubic, periodic and stoichiometric cells of 174 atoms, with no surface and no hydrogen of their own. A learned potential cooled each from a melt, at 10 K/ps from 1,900 to 700 K, at no pressure. r²SCAN relaxed the cells to zero pressure, though a cube keeps a shear stress of about 1 GPa, and aged them: it put a vacancy (neutral, and +2) or a proton at each O, or a hydride beside each metal atom, relaxed, undid that and relaxed again, and kept any form that was over 0.04 eV lower with no O–O or metal–metal bond. A wider search can still find lower ones. A sputtered or ALD film isn't made so, and its structure may differ.", "known_errors": "At 34 sites r²SCAN's search was repeated with twice the effort and another seed. Of their 60 forms, 49 kept their energy within 0.05 eV. Seven came out lower, by up to 0.4 eV (about 30% of r²SCAN's gap), and four higher, by up to 0.75. Forms in five compositions were relaxed again in cells eight times as large, in r²SCAN at the lower cutoff and with no new search. Some bare vacancies then gave their electrons to the band, and fell by 0.4 to 1.5 eV (30% of r²SCAN's gap or more), so the small cell can hold forms that a film wouldn't. They were all three neutral ones whose filled level lay within 0.3 eV of the conduction edge, three of 13 from there to 0.7, and seven of nine at +1 within 0.6, but none of 13 deeper forms. With electrons kept at the defect, 39 levels moved by 0.05 eV (root mean square; 4% of that gap), and 81 formation energies by 0.06, but 20 others, in which more than five atoms move over 0.5 Å, by 0.18 (15%). At the same structures, 16 r²SCAN levels differed in VASP by 0.04 eV, and 40 formation energies by 0.07 (root mean squares; 3 and 5% of the gap). From each method's conduction edge, 29 levels lay on average 0.57 eV higher in r²SCAN than in the RPA with G₀W₀'s edge, and 0.40 higher in HSE06 (19 and 14% of G₀W₀'s gap). DD-PBE0's and HISS's differed from the RPA's by 2 and 5% of it (root mean squares), though their gaps are 17% wider. Those tests were made before the hydroxyl was searched at −1. With about twice the starts its energy stayed within 0.05 eV at 17 of 24 sites, fell at six, by up to 0.3 eV (about 25% of r²SCAN's gap), and rose at one, by 0.4. A site then also starts from the whole cell's other minima, which lowered about one in eight, by a median of 0.3 eV and up to 1.2. Others may be missed by as much. In cells eight times as large, 20 forms with two electrons trapped beside one H were relaxed again too. Five of the nine whose filled level lay over r²SCAN's conduction edge or within 0.3 eV of it gave them to the band, but none of 11 deeper ones. With their electrons kept, their levels moved by 0.05 eV (root mean square; 3% of r²SCAN's gap). With the hydroxyl, 13 r²SCAN levels differed in VASP by 0.02 eV (2% of the gap), and 11 lay on average 0.57 eV over the RPA's, HSE06's 0.36 over, DD-PBE0's 0.04 under and HISS's 0.06 over (19, 12, 1 and 2% of G₀W₀'s gap). The correction for images puts its whole charge at the H, which by a model of two point charges lowers its level by about 0.02 eV.", "lab_check": "We found no measured thermodynamic level or formation energy of this defect in an amorphous film, so those and their trends with composition are unchecked. r²SCAN and HSE06 make H a shallow donor in crystalline ZnO, In₂O₃ and β-Ga₂O₃, as H or muonium is observed to be, while DD-PBE0 and HISS put its (+1/−1) level 0.3 eV under β-Ga₂O₃'s conduction edge. In dense amorphous InGaZnO₄ each method makes the lowest H⁺ stabler than the lowest H⁻ up to the conduction edge, in all eight cells, and in HSE06 no neutral atom was stable at any of 58 sites, as measured carriers and muons imply. A hydroxyl beside two trapped electrons, which was searched after that check, is stabler than the cell's lowest H⁺ at the edge in one of them in DD-PBE0 and HISS, and in none in r²SCAN or HSE06. With no bar set, H⁻'s filled level there (at the 50 or so sites where it stood out from the valence band) was on average 27% shallower in HSE06 than a measured state that grows with H but may be OH's, and 3 to 6% deeper in HISS and DD-PBE0. Five of hydrogen's harmonic wavenumbers in crystalline ZnO and In₂O₃ were 5.3% from measured ones in r²SCAN (root mean square, with the stretches' anharmonicity taken out), which just misses our bar of 5%. HSE06's gap of amorphous InGaZnO₄ is 21% under measured ones, and DD-PBE0's and HISS's are 8 to 9% over.", "cell": {"atoms": "Ga60 Zn12 O102", "side_Å": 12.78, "film's_density_g/cm³": 5.2}, "site": "cell 4, site 147, an O that was chosen at random, apart from its cell's others", "cell's_gap_eV": {"r²SCAN": 2.16, "HSE06": 3.33, "DD-PBE0": 4.65, "HISS": 4.38, "HSE06, relaxed": 3.34}, "calculated_static_permittivity_in_the_correction": 11.0, "charges": [{"charge": "+1", "starting_structures": "54, of which 17 went to another place or bonding", "hydrogen_is": "a hydroxyl", "hydrogen": [{"nearest_O_Å": 0.972, "next_O_Å": 2.25, "between_those_O_Å": 3.08, "nearest_O's_metals": "Ga at 1.93 Å (5 O), Ga at 1.94 Å (4 O)", "Bader_charge_e": 0.61}], "from_the_chosen_site_Å": 4.41, "film's_change": {"furthest_move": "Ga by 1.04 Å", "move_over_0.5_Å": "2 Ga, 6 O and 1 Zn", "bonds_broken": "5 Ga–O and 1 Zn–O", "bonds_made": "5 Ga–O and 3 Zn–O"}, "atoms_within_3.5_Å_xyz": "H 0.00 0.00 0.00; O -0.23 -0.94 0.10; O 0.47 1.56 -1.55; O -1.00 0.37 2.19; Ga -2.06 -1.13 0.71; Ga 1.28 -2.15 0.19; O 1.17 2.01 1.21; O 2.02 -1.28 -1.47; Ga -0.57 2.17 1.90; O -1.05 -0.47 -2.72; Ga 0.75 -0.87 -2.73; Ga -1.20 1.36 -2.36; Ga 0.27 -0.72 2.99; O -1.82 2.47 0.63; O -3.08 -0.29 -0.53; Ga 1.37 2.89 -0.41; O 1.02 -2.17 2.18", "H's_wavenumbers_cm⁻¹": [3629, 1083, 540], "formation_energy_eV": {"r²SCAN": -0.34, "HSE06": -0.12, "DD-PBE0": 0.4, "HISS": 0.24, "HSE06, relaxed": -0.1}, "of_which_the_images'_correction_in_r²SCAN_eV": 0.1}, {"charge": "0", "searched_without": "any start from the hydroxyl beside trapped electrons, which with one electron may be a form too, and the lowest", "starting_structures": "2, of which 2 gave electrons to the conduction band", "no_form": "r²SCAN found none here, and the hybrids weren't tried."}, {"charge": "−1", "searched_as": "H⁻ on metal", "starting_structures": "45, of which 8 went to another place or bonding and 2 gave electrons to the conduction band", "hydrogen_is": "H on metal", "hydrogen": [{"nearest_O_Å": 2.556, "its_metals": "Ga at 1.71 Å (4 O), Zn at 1.74 Å (4 O)", "Bader_charge_e": -0.48}], "from_the_chosen_site_Å": 2.3, "film's_change": {"furthest_move": "Ga by 0.80 Å", "move_over_0.5_Å": "3 Ga and 2 O", "bonds_broken": "1 Ga–O", "bonds_made": "4 Ga–O and 1 Zn–O"}, "atoms_within_3.5_Å_xyz": "H 0.00 0.00 0.00; Ga -0.30 1.37 -0.98; Zn -0.15 -0.53 1.64; O 1.66 1.34 -1.40; O -2.15 1.34 -0.45; O -1.35 -0.37 -2.18; O 1.62 0.10 2.21; O -1.28 0.99 2.40; O 1.25 -2.35 1.17; O 0.27 2.91 0.06; Ga -2.87 -0.38 -0.81; Ga 2.60 -1.13 1.26; O -1.66 -1.77 2.02; O -2.23 -2.16 -0.61; Ga -0.99 -2.25 -2.10; Ga -2.69 1.39 1.34; Ga 2.07 2.68 -0.11", "H's_wavenumbers_cm⁻¹": [1566, 914, 790], "highest_filled_Kohn–Sham_level_with_over_8%_on_H,_where_near_or_over_the_valence_edge_eV": {"r²SCAN": -2.07, "HSE06": -3.14, "DD-PBE0": -4.41, "HISS": -4.06, "HSE06, relaxed": -3.14}, "formation_energy_eV": {"r²SCAN": 0.39, "HSE06": 0.24, "DD-PBE0": -0.25, "HISS": 0.07, "HSE06, relaxed": 0.22}, "of_which_the_images'_correction_in_r²SCAN_eV": 0.12, "to_add_for_a_free_energy_eV": {"for its H, against 0.05 bar of H₂": {"100 °C": 0.32}}}, {"charge": "−1", "searched_as": "a hydroxyl beside two trapped electrons", "starting_structures": "85, of which 3 gave electrons to the conduction band, 23 went to another place or bonding and 6 trapped their charge elsewhere in the film, but the structure given came from a search of the whole cell, whose runs are in that one's record", "hydrogen_is": "a hydroxyl", "hydrogen": [{"nearest_O_Å": 0.963, "next_O_Å": 2.45, "between_those_O_Å": 2.9, "nearest_O's_metals": "Ga at 1.92 Å (5 O), Zn at 2.04 Å (5 O)", "Bader_charge_e": 0.54}], "trapped_electrons": {"of_the_highest_filled_level": "Ga with 3 O has 18% (and gains 0.65 e), Ga with 3 O has 17% (and gains 0.62 e)", "closest_of_those_metals": "Ga–Ga at 2.51 Å, against 3.29 in the perfect film"}, "from_the_chosen_site_Å": 2.3, "film's_change": {"furthest_move": "O by 3.51 Å", "move_over_0.5_Å": "6 O, 2 Ga and 1 Zn", "bonds_broken": "3 Ga–O and 1 Zn–O", "bonds_made": "6 Ga–O and 3 Zn–O"}, "atoms_within_3.5_Å_xyz": "H 0.00 0.00 0.00; O -0.79 0.45 0.31; O 0.69 -1.60 1.71; Zn -0.80 0.13 2.32; Ga -1.00 2.21 -0.44; O 1.01 2.13 -0.80; Ga 2.02 -0.28 1.48; Ga 2.36 0.74 -0.79; Ga -1.81 -1.55 -1.51; O -0.52 -2.71 -0.78; O 1.00 0.87 2.60; O -2.43 0.21 -1.82; O -0.38 -1.42 -2.93; Ga 0.15 -3.20 0.92; O 2.32 -0.07 -2.47; O -3.09 -1.48 -0.06; O -2.84 2.04 0.08", "H's_wavenumbers_cm⁻¹": [3761, 854, 553], "trapped_electrons'_Kohn–Sham_level_eV": {"r²SCAN": -1.96, "HSE06": -2.79, "DD-PBE0": -3.99, "HISS": -3.57, "HSE06, relaxed": -2.78}, "formation_energy_eV": {"r²SCAN": 0.35, "HSE06": 0.19, "DD-PBE0": -0.24, "HISS": 0.17, "HSE06, relaxed": 0.16}, "of_which_the_images'_correction_in_r²SCAN_eV": 0.1}], "level_(+1/−1)_from_the_conduction_edge_eV": {"r²SCAN": 0.34, "HSE06": 0.15, "DD-PBE0": -0.33, "HISS": -0.08, "HSE06, relaxed": 0.13}, "that_level_with_each_form_at_−1_eV": {"searched as H⁻ on metal": {"r²SCAN": 0.37, "HSE06": 0.18, "DD-PBE0": -0.33, "HISS": -0.08, "HSE06, relaxed": 0.16}, "searched as a hydroxyl beside two trapped electrons": {"r²SCAN": 0.34, "HSE06": 0.15, "DD-PBE0": -0.32, "HISS": -0.04, "HSE06, relaxed": 0.13}}, "stable_charge_at_the_conduction_edge,_before_any_hop": {"r²SCAN": "+1", "HSE06": "+1", "DD-PBE0": "−1", "HISS": "−1", "HSE06, relaxed": "+1"}, "those_methods_agree_on_it": false, "notes": ["At charge +1, it settled outside the places or the bonding that were searched, and the values are for where it went.", "At charge +1, it settled further once its search was pooled with another in this cell.", "In the first form at −1, the film doesn't go back once the defect is undone, but in r²SCAN stays 0.16 eV over where it began.", "In the second form at −1, the film doesn't go back once the defect is undone, but in r²SCAN stays 2.02 eV over where it began."], "note_on_the_runs": "A run of rough relaxations has up to four, with the time of all and the steps of the longest.", "run_times": ["rough r²SCAN relaxations of a search, in our DFT code, 57 runs (174 to 175 atoms): 78 to 1,987 s each on 4 vCPUs (AMD EPYC, Intel Xeon).", "relaxations with a learned potential, and not DFT, 2 runs (175 atoms): 6 to 7 s each on one shared H100.", "r²SCAN relaxation and single point, in our DFT code, 5 runs (174 to 175 atoms): 202 to 390 s each on 8 vCPUs (AMD EPYC 9755, Intel Xeon).", "single points in HSE06, DD-PBE0, HISS, with the search for lower states, in our DFT code, 3 runs (175 atoms): 49 to 51 s each on one H100.", "HSE06 relaxation and single point, in our DFT code, 2 runs (175 atoms): 20 to 22 s each on one H100.", "r²SCAN force constants by finite differences, in our DFT code, 3 runs (175 atoms): 191 to 744 s each on 8 vCPUs (AMD EPYC, Intel Xeon).", "the molecule H₂ in each method, in our DFT code (2 atoms): 41 s on one H200.", "HSE06 relaxation and single point, in our DFT code (175 atoms): 1,201 s on 16 vCPUs (Intel Xeon).", "rough r²SCAN relaxations of a search, in our DFT code (174 atoms): 8 s on one H200.", "r²SCAN relaxation and single point, in our DFT code (174 atoms): 11 s on one H200.", "single points in HSE06, DD-PBE0, HISS, with the search for lower states, in our DFT code (174 atoms): 35 s on one H200.", "HSE06 relaxation and single point, in our DFT code (174 atoms): 18 s on one H200.", "single points in r²SCAN, HSE06, DD-PBE0, HISS, with the search for lower states, in our DFT code (174 atoms): 113 s on one H200.", "single points in HSE06, with the search for lower states, in our DFT code (174 atoms): 34 s on one H200."]}